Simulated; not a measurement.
{"formula": "Sc6Fe2Sn", "space_group": "Immm", "property": "plasma frequency and Fermi velocity", "method": {"name": "r²SCAN", "program": "The DFT code and BoltzTraP2 26.3.1", "known_error": "In our tests on 28 metals, its plasma frequencies missed the measured ones by 13% in the median and were mostly too high, most of all in the magnets Fe and FeSn, at 1.7 and 2.6 times the measured."}, "notes": ["BoltzTraP2 interpolated the bands from 1728 irreducible k-points. The sums over the Fermi surface are at 300 K, without spin–orbit coupling. The plasma frequency is Drude's, unscreened. All electrons are taken to have one mean free path λ, which isn't calculated. Correlations that make electrons heavier are left out.", "These are the figures of the magnetic order that is given, and can change much with that order.", "The remaining notes are on the crystal's structure and ground state.", "r²SCAN puts the magnetic metals Cr, Fe and Co too low in energy beside many of their compounds, so one that has been made can seem unstable, most of all where that element is among its competing phases.", "r²SCAN can give a metal moments that are too large, or that the real one lacks, and can choose the wrong order."], "values": {"plasma_frequency_eV": 1.62, "rms_fermi_velocity_1e5_m_per_s": 1.68, "resistivity_times_mean_free_path_1e-16_ohm_m2": 35.3, "lowest_plasma_frequency_eV": 1.2, "highest_plasma_frequency_eV": 2.02, "resistivity_times_mean_free_path_along_best_axis_1e-16_ohm_m2": 23.1, "resistivity_times_mean_free_path_along_worst_axis_1e-16_ohm_m2": 62.7, "spin_polarisation_of_current_percent": 5}, "structure": {"cell": {"a": 8.899, "b": 8.982, "c": 9.437}, "sites": [["Sc", "8l", 0, 0.2033, 0.1868], ["Sc", "8m", 0.2839, 0, 0.2384], ["Sc", "8n", 0.3114, 0.2835, 0], ["Fe", "4e", 0.1243, 0, 0], ["Fe", "4i", 0, 0, 0.3854], ["Sn", "2b", 0, 0.5, 0.5], ["Sn", "2d", 0.5, 0, 0.5]], "relaxed_in": "r²SCAN", "starting_structure": "a calculated one from the Alexandria database"}, "ground_state": {"method": "r²SCAN", "program": "dft", "energy_above_hull_meV_per_atom": 51, "magnetic_order": "ferromagnetic"}, "notes_on_the_results": {"notes": ["The plasma frequency is 2.02 eV along c, 1.53 along b and 1.20 along a, with a root mean square of 1.62.", "The resistivity times λ is 23.1 × 10⁻¹⁶ Ω m² along c, 38.9 along b and 62.7 along a, with a harmonic mean of 35.3.", "The mean plasma frequency is 1.17 eV for the majority spin and 1.12 eV for the minority spin, which add in squares. In these sums the two spins have 0.36 and 0.38 states per eV and atom, with root-mean-square velocities of 1.73 and 1.63 × 10⁵ m/s. With one relaxation time, the current's spin polarisation is 5%, in favour of the majority spin."]}, "run_times": {"this_property": ["r²SCAN single point with band energies, 13 runs (18 atoms, 256 k-points, spin-polarised): from 81 s (bands at 102 k-points) to 3.8 min (bands at 339 k-points) on 16 vCPUs, summing to 29 min.", "BoltzTraP2, band interpolation and Boltzmann transport, 5 runs (18 atoms, 20 bands): from 6 s (38 irreducible k-points) to 24 s (1,728 irreducible k-points) on 4 vCPUs (Intel Xeon), summing to 57 s.", "Together these used 7.8 vCPU-hours."]}}